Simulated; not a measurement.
{"formula": "Sb2O2(Se2O5)(SeO3)2", "space_group": "Pc", "property": "band gap under pressure", "method": {"name": "r²SCAN, from cells of slightly less and more volume with the shape and atoms relaxed, at 0 K", "program": "dft", "known_error": "In our tests of r²SCAN on nine mostly stiff crystals without moments, the gap's dE/d ln V was on average 1.0 eV from the measured one and its dE/dP 7 meV per GPa, though a soft crystal's error per GPa can be many times that."}, "notes": ["The slopes leave out spin–orbit coupling, which can change them.", "The remaining notes are on the crystal's structure and ground state.", "The gap in r²SCAN is typically 20 to 30% too narrow, by our tests."], "values": {"gap_slope_with_pressure_meV_per_GPa": 73.6, "gap_slope_with_log_volume_eV": -3.13, "least_direct_gap_slope_with_log_volume_eV": -3.13, "hydrostatic_bulk_modulus_GPa": 42.5}, "structure": {"cell": {"a": 11.117, "b": 6.852, "c": 7.29, "beta": 105.65}, "sites": [["Sb", "2a", 0, 0.0002, 0], ["Sb", "2a", 0.3522, 0.4981, 0.9351], ["Se", "2a", 0.0196, 0.4277, 0.7643], ["Se", "2a", 0.333, 0.0709, 0.1725], ["Se", "2a", 0.6673, 0.4346, 0.1372], ["Se", "2a", 0.688, 0.0177, 0.5036], ["O", "2a", 0.0012, 0.0938, 0.2495], ["O", "2a", 0.0347, 0.2784, 0.5817], ["O", "2a", 0.1709, 0.4452, 0.897], ["O", "2a", 0.1817, 0.0543, 0.0385], ["O", "2a", 0.319, 0.2222, 0.3541], ["O", "2a", 0.3479, 0.4064, 0.6833], ["O", "2a", 0.387, 0.2183, 0.0212], ["O", "2a", 0.5338, 0.4543, 0.4876], ["O", "2a", 0.5806, 0.0766, 0.3119], ["O", "2a", 0.6826, 0.2475, 0.9682], ["O", "2a", 0.7693, 0.4134, 0.5959], ["O", "2a", 0.8184, 0.0507, 0.4122], ["O", "2a", 0.9672, 0.2797, 0.9156]], "relaxed_in": "r²SCAN", "starting_structure": "a guess, made by putting other elements into another crystal's structure, and relaxing or resizing it with learned potentials"}, "ground_state": {"method": "r²SCAN", "program": "dft", "energy_above_hull_meV_per_atom": 0, "band_gap_eV": 2.8, "band_gap_with_spin_orbit_eV": 2.8, "magnetic_order": "none"}, "notes_on_the_results": {"notes": ["With 2% less and more volume (steps of 0.02 in ln V), and the shape and atoms relaxed, the pressure changes by +0.94 and −0.77 GPa, which is a bulk modulus of 42.5 GPa. Each 1% of volume changes a by 0.21%, b by 0.63% and c by 0.11%, and the angles too.", "The r²SCAN gap changes by +66 meV when squeezed and by −60 meV when stretched, so dE/d ln V is −3.13 eV and dE/dP is 73.6 meV per GPa.", "The gap stays direct, so the least direct gap has nearly the same slope."]}, "run_times": {"this_property": ["r²SCAN relaxation in a fixed cell, 9 runs (38 atoms, 80 k-points): from 72 s (4 steps) to 5.1 min (7 steps) on 16 vCPUs (Intel Xeon), summing to 25 min.", "r²SCAN single point with band energies, 3 runs (38 atoms, 24 k-points, bands at 41 k-points): 21 to 41 s each on 16 vCPUs, summing to 90 s.", "Together these used 7.0 vCPU-hours."]}}